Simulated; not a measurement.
{"formula": "BaRuO3", "space_group": "R-3m", "property": "the optical frequencies, with the atoms that move in each", "method": {"name": "lattice dynamics at Γ, starting from the crystal as relaxed in revPBE", "program": "our DFT code", "run_in": "revPBE", "as_run": ["Our DFT code calculated the vibrations at Γ by perturbation theory in revPBE, for the relaxed crystal, in its magnetic order and averaged over that order's domains."], "in_general": "The harmonic frequencies at the zone centre of the primitive cell are calculated in the ground state's own method and magnetic order, for a metal or an insulator. They leave out the longitudinal shift, anharmonicity and the rest of the zone, so they can't show that a crystal is stable. Against 15 or more crystals' measurements, r²SCAN's and HSE06's highest frequency was typically 2 or 3% off, more if soft. Our DFT code gives the force constants, or VASP the forces on displaced atoms, from which our own scripts take them. The scripts impose the crystal's symmetry and the acoustic sum rule, and find the modes.", "caveats": ["The ground state's runs didn't search the filling of the open d or f shell, so a state of lower energy, perhaps with a gap, may have been missed."]}, "notes": ["Our DFT code calculated the vibrations at Γ by perturbation theory in revPBE, for the relaxed crystal, in its magnetic order and averaged over that order's domains."], "structure": {"cell": {"a": 5.845, "c": 22.037}, "sites": [["Ba", "3a", 0, 0, 0], ["Ba", "6c", 0, 0, 0.2215], ["Ru", "3b", 0, 0, 0.5], ["Ru", "6c", 0, 0, 0.3836], ["O", "9e", 0.5, 0, 0], ["O", "18h", 0.1539, 0.8461, 0.559]], "relaxed_in": "revPBE", "starting_structure": "a calculated one from the Materials Project"}, "values": {"lowest_optical_vibration_at_Γ_in_cm⁻¹": 47, "highest_vibration_at_Γ_without_the_longitudinal_shift_in_cm⁻¹": 607}, "notes_on_the_results": {"notes": ["Optical vibrations at Γ in cm⁻¹, each with the element that has the largest share of its kinetic energy: 47 (60% Ba), 50 (×2, 59% O), 66 (91% Ba), 72 (99% Ba), 83 (×2, 97% Ba), 94 (×2, 60% Ba), 98 (×2, 70% Ba), 148 (100% O), 153 (100% O), 172 (×2, 60% Ru), 220 (×2, 54% Ru), 225 (75% Ru), 264 (79% Ru), 279 (100% O), 280 (86% O), 291 (×2, 88% O), 296 (×2, 76% O), 332 (×2, 89% O), 386 (×2, 93% O), 394 (×2, 96% O), 403 (75% O), 405 (81% O), 492 (82% O), 503 (×2, 90% O), 505 (×2, 77% O), 555 (×2, 99% O), 575 (97% O), 607 (99% O).", "Each element's frequency in cm⁻¹, if one of its atoms moved in every primitive cell, all in step, with the other atoms held, as a root mean square over sites and directions: Ba 77, Ru 264 and O 382. The root mean square of all the frequencies at Γ, with the three acoustic ones as zero, is 320 cm⁻¹."]}, "run_times": {"this_calculation": ["Our DFT code, revPBE DFPT Γ-point phonons with their ground state (15 atoms, 500 k-points, spin-polarised): 83 min on 16 vCPUs (AMD EPYC)."]}}